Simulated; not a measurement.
{"formula": "Mn2HfF8", "space_group": "C2/m", "property": "band gap", "method": {"name": "HSE06, without phonons or spin–orbit coupling, but for the values that name the coupling", "program": "dft"}, "notes": ["Whether the gap is direct is judged in the zone of the magnetic cell, which is twice as large as the crystal's primitive cell and folds its bands.", "Excitations within a partly filled d shell can absorb light far below this gap.", "That is with the moments along c, and is only an estimate, since a magnet's band edges may be other states in the two methods.", "The remaining notes are on the crystal's structure and ground state.", "r²SCAN+U can choose the wrong magnetic order, or give one to a crystal that really has none."], "values": {"band_gap_eV": 5.81, "gap_type": "indirect", "least_direct_gap_eV": 5.88, "band_gap_with_spin_orbit_eV": 5.81, "sizes_of_the_largest_moments_within_atomic_spheres_μB": {"Mn": 4.26}}, "structure": {"cell": {"a": 9.346, "b": 7.128, "c": 4.425, "beta": 102}, "sites": [["Mn", "4i", 0.3639, 0, 0.6828], ["Hf", "2a", 0, 0, 0], ["F", "4i", 0.1466, 0, 0.7327], ["F", "4i", 0.406, 0, 0.2218], ["F", "8j", 0.1205, 0.2043, 0.2432]], "relaxed_in": "r²SCAN+U (U = 1.7 eV on Mn)", "starting_structure": "a calculated one from the Alexandria database"}, "ground_state": {"method": "r²SCAN+U", "program": "dft", "energy_above_hull_meV_per_atom": 45, "band_gap_eV": 4.66, "band_gap_with_spin_orbit_eV": 4.66, "magnetic_order": "antiferromagnetic"}, "notes_on_the_results": {"notes": ["Spin–orbit coupling doesn't change the gap in r²SCAN+U on this structure, and so is taken not to change HSE06's."], "on_the_method": {"known_error": "We have no test on such salts of divalent manganese, and in our tests on ten ionic halides without moments, to which it gave 4 to 6 eV, HSE06 was 1.1 to 2.6 eV narrower than the measured band gap."}}, "run_times": {"this_property": ["HSE06 single point with band energies (22 atoms, 18 k-points, bands at 5 k-points, spin-polarised): 39 s on 16 vCPUs (AMD EPYC)."]}}